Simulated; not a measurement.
{"formula": "YScAg2", "space_group": "P4/mmm", "property": "orbital make-up of the electronic states", "method": {"name": "r²SCAN, with Löwdin's projections of the states", "program": "our DFT code", "known_error": "In our tests on 61 crystals, our DFT code and VASP agreed within 0.05 eV on a centre and 1 point on a share nine times in ten, but another choice of orbitals often changes a share by 10 to 60% of itself, and typically moves a centre by 0.1 eV, or by 0.3 for an early metal's d and 0.7 for a metal's p."}, "notes": ["Our DFT code projects the states on free atoms' orbitals, made orthogonal by Löwdin's method, and our own script averages over energy, so counts and shares are approximate.", "A shell's centre is the mean energy of the middle 80% of its filled states, over all its element's atoms, and its marks are the means around their 10% and 90% points. Its count includes its share of the bonds, so a formally empty shell has one too.", "Energies are from the Fermi level, and states are counted down to −12 eV, or −17 for Y 4d and Sc 3d. A shell may have gaps between its marks, so its centre is a mean and needn't be a level. Weight in a distant band can pull a mark far out, and the centre too.", "Densities of states are of both spins, and are converged to about 5%, except beside narrow peaks and in dips. Those at the Fermi level are averaged over about 0.1 eV, so beside a steep edge they take in its tail.", "The rest of the states lies in shells that aren't named, such as most elements' outer s, or in no orbital, as between the atoms. Most metals' empty p shells aren't projected on, so their neighbours' counts and shares take in part of that weight.", "The d shells of Y and Sc are wide enough to take in part of the neighbours' states, so their weight in the filled states and at the Fermi level can be too high."], "structure": {"cell": {"a": 3.509, "c": 7.088}, "sites": [["Y", "1a", 0, 0, 0], ["Sc", "1b", 0, 0, 0.5], ["Ag", "2h", 0.5, 0.5, 0.2763]], "relaxed_in": "r²SCAN", "starting_structure": "a calculated one from the Alexandria database"}, "values": {"filled_shells": {"Y 4d": {"electrons_per_atom": 2.2, "centre_eV": -1.86, "lower_mark_eV": -5.3, "upper_mark_eV": -0.3}, "Sc 3d": {"electrons_per_atom": 1.8, "centre_eV": -1.73, "lower_mark_eV": -5.4, "upper_mark_eV": -0.2}, "Ag 4d": {"electrons_per_atom": 9.7, "centre_eV": -5.28, "lower_mark_eV": -5.7, "upper_mark_eV": -4.7}}, "states_at_the_fermi_level_per_eV_per_atom": 0.64, "mean_states_per_eV_per_atom_in_ranges_from_the_fermi_level": {"−1.5 to 0 eV": 0.59, "−0.3 to 0 eV": 0.66, "0 to 0.3 eV": 0.68, "0 to 1.5 eV": 1.02}, "shares_at_the_fermi_level_percent": {"Sc 3d": 37, "Y 4d": 31, "Ag 4d": 4, "the rest": 28}, "states_at_the_fermi_level_per_eV_per_atom_of_its_element": {"Y 4d": 0.8, "Sc 3d": 0.95, "Ag 4d": 0.055}}, "ground_state": {"method": "r²SCAN", "program": "our DFT code", "energy_above_hull_meV_per_atom": 8, "magnetic_order": "none"}, "notes_on_the_results": {"notes": ["Within 1.5 eV of the Fermi level the density of states, per eV and atom and averaged over about 0.1 eV, is highest (1.92) at +0.65 eV. It stays above half of that from +0.33 to +0.78 eV. Within 1.5 eV of the Fermi level it is lowest (0.14) at +0.95 eV."]}, "run_times": {"this_property": ["Our DFT code, r²SCAN single point with density of states (4 atoms, 500 k-points, 3,610-point k-mesh for the density of states): 15 s on 4 vCPUs (AMD EPYC)."]}}